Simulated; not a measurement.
{"reaction": "[Y(iPr)3]2 → 2 Y(iPr)3", "what": "Splitting the dimer of triisopropylyttrium, in the gas", "ligands": {"iPr": "isopropyl"}, "about": "Each species is calculated as one uncharged molecule in vacuum, in its lowest form found, whatever its form in a real solid, liquid or vapour. Molecules are chosen to fill series, and some have never been made.", "series": ["Splitting the dimer of M(iPr)3, in the gas", "Splitting the dimer of YZ3, in the gas"], "method": {"program": "The DFT code, in Gaussian basis sets, with all electrons and scalar relativity (X2C).", "structures": "Shapes, conformers and spins were searched with the learned potential OrbMol-v2. The lowest few of each spin were then relaxed in PBE0-D3(BJ), which also gave the harmonic vibrations. That used x2c-TZVPPall on C and H, and the energies' basis on other atoms.", "energies": "Single points on those structures, each with a search for lower electronic states, in x2c-TZVPPall (quadruple zeta from K on) with added diffuse functions, and with no counterpoise correction. Open shells are unrestricted, and so is a singlet where that lowers it. Each species has the spin that is lowest in ωB97M-V, which is the main method. ωB97M(2) is a double hybrid.", "thermal_terms": "An ideal gas at 1 bar, of rigid rotors with PBE0-D3(BJ)'s unscaled harmonic vibrations. The entropy of modes under about 100 cm⁻¹ is damped by Grimme's formula. Only one conformer counts, so entropies and free energies of floppy molecules are rough. All the methods share these terms, and the spin–orbit shift.", "charges_and_bond_orders": "Intrinsic charges and spin populations come from the DFT code's own form of intrinsic atomic orbitals, and bond orders are Wiberg–Mayer indices in similar orbitals.", "spin_orbit_coupling": "Its shift is that of self-consistent two-component PBE0, in a triple-zeta basis with spin–orbit core potentials on heavy atoms. A light degenerate radical has its first-order lowering instead, and a free F, Cl or Br atom has its hydride's shift plus that lowering (an atom's from the DFT code's built-in PBE atom)."}, "check_against_measurements": "This reaction counts as unchecked, as the check had too few cases like it. On 20 measured enthalpies of splitting dimers (halides of Li, Na, K, Al, Ga, In, Sn and Fe, and Al2Me6), ωB97M-V is off by a mean of 5 kJ/mol (3.1%), and passes the marks that were set beforehand.", "check_of_the_search": "Of 139 random reactions that were searched again, with 2.5 times the effort and other random starts, 0 of 263 species and 2 of 32 saddles came out over 4 kJ/mol lower. The largest fall in a barrier was 41 kJ/mol (13%). The reaction enthalpies moved by a mean of 0.1 kJ/mol (0.04%). That leaves out 1 whose repeat hadn't ended.", "products_less_reactants": {"enthalpy_at_298_K_kJ_per_mol": {"ωB97M-V": 218.6, "PBE0-D3(BJ)": 198.6, "r²SCAN-D4": 187.1, "ωB97M(2)": 220.0}, "agreement": "The 4 values agree on its sign. They span 33 kJ/mol, or 15% of ωB97M-V's.", "its_parts_kJ_per_mol": {"ωB97M-V electronic energy": 232.0, "spin–orbit shift": 0.0, "PBE0-D3(BJ) zero-point energy": -14.3, "heating to 298 K": 1.0}, "PBE0-D3(BJ)_entropy_at_298_K_J_per_mol_K": 227, "ωB97M-V_Gibbs_energy_at_1_bar_kJ_per_mol": {"298 K": 151, "500 K": 106, "700 K": 63}, "D3(BJ)_dispersion's_part_of_PBE0's_value_kJ_per_mol": 57.0}, "ceilings_on_the_rate": {"method": "A rough ceiling, as no path was searched: the equilibrium constant, times the rate at which the two products would rejoin if every collision of hard spheres 5 Å across did so, and at most kT/h. A barrier to rejoining, a change of spin or the need to line up makes the real rate lower, perhaps by powers of ten. It's the forward rate alone, in the high-pressure limit, so a small molecule at a reactor's pressure can be far slower, and a surface far faster. The rates aren't checked against measurements, and an error of 10 kJ/mol changes one 8-fold at 300 °C. The methods share their entropies, whose error can be tenfold too, and isn't in the spread.", "200 °C": {"log10_of_the_rate_per_s": {"ωB97M-V": -3.1, "PBE0-D3(BJ)": -0.9, "r²SCAN-D4": 0.4, "ωB97M(2)": -3.2}, "spread_across_methods_in_powers_of_ten": 3.6, "in_ωB97M-V": {"set_by": "the products' parting", "ΔH_kJ_per_mol": 217, "log10_of_the_prefactor_of_exp(−ΔH/RT)_per_s": 20.8}}, "300 °C": {"log10_of_the_rate_per_s": {"ωB97M-V": 1.0, "PBE0-D3(BJ)": 2.8, "r²SCAN-D4": 3.9, "ωB97M(2)": 0.9}, "spread_across_methods_in_powers_of_ten": 3.0, "in_ωB97M-V": {"set_by": "the products' parting", "ΔH_kJ_per_mol": 216, "log10_of_the_prefactor_of_exp(−ΔH/RT)_per_s": 20.7}}, "400 °C": {"log10_of_the_rate_per_s": {"ωB97M-V": 3.9, "PBE0-D3(BJ)": 5.4, "r²SCAN-D4": 6.3, "ωB97M(2)": 3.8}, "spread_across_methods_in_powers_of_ten": 2.6, "in_ωB97M-V": {"set_by": "the products' parting", "ΔH_kJ_per_mol": 214, "log10_of_the_prefactor_of_exp(−ΔH/RT)_per_s": 20.5}}}, "species": [{"species": "[Y(iPr)3]2", "name": "triisopropylyttrium dimer", "formula": "C18H42Y2", "spin": "singlet", "starts_relaxed": {"by the learned potential": 92, "by DFT, until clearly higher": 4}, "in_PBE0-D3(BJ)": {"bonds_to_the_centre": [{"ligand": "iPr", "count": 1, "binds": "bridging", "distances_Å": {"Y–C": [2.503, 2.552]}, "sum_of_those_bonds'_orders": 0.75, "ligand's_intrinsic_charge_e": -0.29}, {"ligand": "iPr", "count": 1, "distances_Å": {"Y–C": 2.356}, "bond_order": 0.68, "relaxed_force_constant_N_per_m": 127, "ligand's_intrinsic_charge_e": -0.43}, {"ligand": "iPr", "count": 1, "distances_Å": {"Y–C": 2.435}, "bond_order": 0.61, "relaxed_force_constant_N_per_m": 118, "ligand's_intrinsic_charge_e": -0.51}, {"ligand": "iPr", "count": 1, "binds": "bridging", "distances_Å": {"Y–C": [2.358, 2.919]}, "sum_of_those_bonds'_orders": 0.75, "ligand's_intrinsic_charge_e": -0.29}, {"ligand": "iPr", "count": 1, "distances_Å": {"Y–C": 2.375}, "bond_order": 0.67, "relaxed_force_constant_N_per_m": 133, "ligand's_intrinsic_charge_e": -0.4}, {"ligand": "iPr", "count": 1, "binds": "bridging", "distances_Å": {"Y–C": [2.399, 2.668]}, "sum_of_those_bonds'_orders": 0.78, "ligand's_intrinsic_charge_e": -0.27}], "angles_degrees": {"C–Y–C": [79, 80, 82, 86, 89, 102, 105, 132, 133, 167]}, "distance_between_the_centres_Å": 3.123, "bond_order_between_the_centres": 0.14, "centre's_charge_e": {"intrinsic": 1.11, "Bader": 1.95}, "dipole_moment_D": 1.33, "highest_filled_level_eV": -5.12, "orbital_gap_eV": 4.66, "zero_point_energy_kJ_per_mol": 1440.0, "entropy_at_298_K_J_per_mol_K": 861, "strongest_harmonic_infrared_bands_[cm⁻¹,km/mol]": [[2954, 305], [2969, 337], [3003, 225], [3012, 215], [3020, 122]], "atoms_Å": "Y 0.000 0.000 0.000; C 2.690 -0.039 -1.006; C 1.616 0.738 -1.763; C 2.079 1.041 -3.182; H 2.358 -0.545 -0.074; H 3.080 -0.850 -1.624; H 3.541 0.577 -0.697; H 1.467 1.712 -1.263; H 1.346 1.617 -3.774; H 2.995 1.640 -3.239; H 2.299 0.123 -3.746; C 1.183 1.755 1.834; C -0.274 1.879 1.394; C -0.678 3.323 1.190; H 1.383 2.080 2.864; H 1.842 2.342 1.184; H 1.566 0.713 1.821; H -0.900 1.447 2.195; H -1.715 3.412 0.852; H -0.585 3.941 2.096; H -0.055 3.807 0.428; C -1.005 1.292 -5.986; C -0.740 -0.133 -5.504; C 0.414 -0.741 -6.295; H -1.164 1.354 -7.074; H -0.160 1.961 -5.774; H -1.887 1.740 -5.516; H -1.639 -0.725 -5.737; H 1.364 -0.227 -6.098; H 0.571 -1.799 -6.063; H 0.264 -0.678 -7.385; Y -0.371 -0.147 -3.097; C 0.920 -2.613 -2.746; C -0.282 -2.186 -1.914; C -1.562 -2.655 -2.591; H 1.055 -2.037 -3.690; H 1.855 -2.520 -2.197; H 0.842 -3.645 -3.113; H -0.205 -2.627 -0.922; H -2.436 -2.535 -1.951; H -1.792 -2.116 -3.537; H -1.515 -3.704 -2.914; C -1.482 -1.766 1.420; C 0.037 -1.790 1.561; C 0.467 -1.655 3.011; H -1.986 -2.726 1.583; H -1.850 -1.474 0.403; H -1.932 -1.048 2.114; H 0.419 -2.733 1.156; H 0.140 -0.703 3.444; H 1.555 -1.686 3.108; H 0.068 -2.447 3.663; C -3.055 0.437 -2.440; C -1.892 0.968 -1.613; C -1.431 2.309 -2.174; H -2.772 0.116 -3.467; H -3.822 1.199 -2.626; H -3.534 -0.426 -1.977; H -2.233 1.134 -0.583; H -0.742 2.818 -1.500; H -0.914 2.239 -3.156; H -2.263 2.990 -2.391"}}, {"species": "Y(iPr)3", "name": "triisopropylyttrium", "formula": "C9H21Y", "spin": "singlet", "starts_relaxed": {"by the learned potential": 32, "by DFT, until clearly higher": 2}, "in_PBE0-D3(BJ)": {"bonds_to_the_centre": [{"ligand": "iPr", "count": 3, "distances_Å": {"Y–C": 2.33}, "bond_order": 0.7, "relaxed_force_constant_N_per_m": 149, "ligand's_intrinsic_charge_e": -0.38}], "angles_degrees": {"C–Y–C": [117, 118, 120]}, "centre's_charge_e": {"intrinsic": 1.17, "Bader": 1.92}, "dipole_moment_D": 1.41, "highest_filled_level_eV": -5.41, "orbital_gap_eV": 4.45, "zero_point_energy_kJ_per_mol": 712.9, "entropy_at_298_K_J_per_mol_K": 544, "strongest_harmonic_infrared_bands_[cm⁻¹,km/mol]": [[481, 132], [2698, 270], [2953, 111], [2981, 419], [2998, 136]], "atoms_Å": "Y 0.000 0.000 0.000; C -1.946 -0.983 2.162; C -0.728 -1.615 1.514; C 0.536 -1.337 2.301; H -2.051 -1.221 3.232; H -1.927 0.119 2.111; H -2.870 -1.290 1.666; H -0.851 -2.686 1.361; H 0.961 -0.303 2.142; H 0.412 -1.344 3.393; H 1.347 -2.025 2.051; C 1.912 -1.999 -1.423; C 1.145 -0.771 -1.880; C -0.220 -1.150 -2.434; H 2.929 -1.748 -1.109; H 1.994 -2.782 -2.194; H 1.428 -2.495 -0.566; H 1.704 -0.197 -2.619; H -0.217 -2.020 -3.104; H -0.699 -0.324 -2.969; H -0.944 -1.477 -1.643; C -0.187 2.562 0.923; C -1.111 2.040 -0.157; C -0.701 2.537 -1.531; H 0.154 3.596 0.779; H 0.798 2.014 0.990; H -0.620 2.487 1.924; H -2.148 2.278 0.078; H 0.253 2.093 -1.871; H -0.544 3.625 -1.581; H -1.443 2.278 -2.290"}}], "notes_on_the_results": {"remarks": ["The dimer is bridged by 3 iPr."]}, "run_times": ["search over shapes, conformers and spins, with the learned potential OrbMol-v2, 2 runs (31 to 62 atoms): 345 to 1,986 s each on 4 vCPUs (AMD EPYC).", "PBE0-D3(BJ) relaxations and vibrations, in the DFT code (62 atoms): 2,286 s on 32 vCPUs (AMD EPYC).", "single points in four functionals, with PBE0's charges and bond orders, in the DFT code (62 atoms): 563 s on 32 vCPUs (AMD EPYC).", "PBE0-D3(BJ) relaxations and vibrations, in the DFT code (31 atoms): 333 s on 16 vCPUs (AMD EPYC).", "single points in four functionals, with PBE0's charges and bond orders, in the DFT code (31 atoms): 214 s on 16 vCPUs (AMD EPYC).", "PBE0 single points without and with spin–orbit coupling, in the DFT code (62 atoms): 41 s on 32 vCPUs (AMD EPYC).", "PBE0 single points without and with spin–orbit coupling, in the DFT code (31 atoms): 35 s on 8 vCPUs (AMD EPYC)."]}